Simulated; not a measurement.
{"formula": "TiCuZn6", "space_group": "P4/mmm", "property": "orbital make-up of the electronic states", "method": {"name": "r²SCAN, with Löwdin's projections of the states", "program": "our DFT code", "known_error": "In our tests on 61 crystals, our DFT code and VASP agreed within 0.05 eV on a centre and 1 point on a share nine times in ten, but another choice of orbitals often changes a share by 10 to 60% of itself, and typically moves a centre by 0.1 eV, or by 0.3 for an early metal's d and 0.7 for a metal's p."}, "notes": ["Our DFT code projects the states on free atoms' orbitals, made orthogonal by Löwdin's method, and our own script averages over energy, so counts and shares are approximate."], "caution": "The crystal's structure or ground state is in some doubt; see the notes after the results.", "values": {"filled_shells": null, "shares_at_the_fermi_level_percent": null}, "structure": {"cell": {"a": 4.028, "c": 6.844}, "sites": [["Ti", "1a", 0, 0, 0], ["Cu", "1b", 0, 0, 0.5], ["Zn", "1c", 0.5, 0.5, 0], ["Zn", "1d", 0.5, 0.5, 0.5], ["Zn", "4i", 0, 0.5, 0.2627]], "relaxed_in": "r²SCAN", "starting_structure": "a calculated one from the Alexandria database"}, "ground_state": {"method": "r²SCAN", "program": "our DFT code", "energy_above_hull_meV_per_atom": 33, "magnetic_order": "ferromagnetic"}, "notes_on_the_results": {"notes": ["A run for this analysis departs from the ground state's: a moment differs by 0.19 μB. So one of the two isn't converged, or they are in different states. For that reason its figures, which follow, don't count as the crystal's values. Filled states per atom, of the shells that this analysis covers, with their centre, and in brackets their mean energies around the 10% and the 90% mark: Ti 3d, 3.6 electrons at −1.49 eV (−5.08 to −0.24); Cu 3d, 9.8 electrons at −3.63 eV (−4.51 to −2.84); Zn 3d, 10.0 electrons at −7.82 eV (−8.52 to −7.25). Energies are from the Fermi level, and states are counted down to −12 eV, or −17 for Ti 3d and Zn 3d. A shell may have gaps between its marks, and a little weight in a distant band can pull either one far out.", "A run for this analysis departs from the ground state's: a moment differs by 0.19 μB. So one of the two isn't converged, or they are in different states. For that reason its figures, which follow, don't count as the crystal's values. States at the Fermi level, per eV and per atom of each element: Ti 3d 1.423, Cu 3d 0.064 and Zn 3d 0.009. So the states there are 57% Ti 3d, 3% Cu 3d, 2% Zn 3d and 38% in other orbitals. All the states, of both spins, per eV and atom: 0.313 at the Fermi level. Below it they average 0.335 over 0.3 eV and 0.371 over 1.5 eV, and above it 0.306 and 0.397. Within 1.5 eV of the Fermi level, and averaged over about 0.1 eV, that density is highest (0.59) at the upper end of that range. It is lowest (0.29) at −0.40 eV.", "The remaining notes are on the crystal's structure and ground state.", "DFT often gives a metal weak moments that the real one lacks, so this one's may not be real."]}, "run_times": {"this_property": ["Our DFT code, r²SCAN single point with density of states, 4 runs (8 atoms, 2,560-point k-mesh for the density of states, spin-polarised): from 35 s (405 k-points) to 78 s (1,352 k-points) on 16 vCPUs (AMD EPYC), summing to 3.4 min."]}}